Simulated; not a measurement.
{"material": "amorphous Ti₂Y₂O₇ on Si", "family": "amorphous insulators on silicon, germanium and other cubic channels", "design": {"channel": "Si", "host": "Ti", "guest": "Y", "share": 0.5, "nitrogen": 0}, "what": "one periodic stack of amorphous Ti₂Y₂O₇ and Si(001), with two interfaces", "formula": "Ti20Y20O86Si88", "method": "A stack is periodic, with two abrupt interfaces on Si(001), and has no native oxide, interlayer, hydrogen or fixed charge. The insulator has just enough extra anions to take the electrons of the faces' cut bonds. The insulator was melted and quenched between the faces by the learned potential PET-MAD, with every mass set to 25 u, under restraints that keep the channel whole, its back bonds free of anions, the anions apart and the film unpolarised. Then r²SCAN relaxed it for up to about eight steps at one k-point, with the channel's inner planes held, and lined up the two sides by the potentials at their atoms. The insulator's edges are medians over 6 cells of the glass alone, which PET-MAD quenched and r²SCAN relaxed. They are from PBE0 with 1/ε∞ of exact exchange, in one snapshot of PET-MAD's zero-point and 300 K vibrations. The channel's edges are HSE06's at r²SCAN's lattice, with the valence edge raised as spin–orbit coupling raises r²SCAN's. The code is our DFT code, but for the channel's lattice and spin–orbit shift and the glass's ε∞, which are VASP's.", "check_against_measurements": {"summary": "This method failed its check, against internal photoemission from one group on 12 channels and photoemission from seven groups on silicon. Between channels, a change in the insulator's conduction edge over the channel's valence edge was 0.68 eV off (root mean square), where 0.5 was allowed and predicting no change gives 0.70. A change of insulator was 0.69 eV off for electrons, against 0.64, and 0.87 for holes, against 0.92. Without silica, both were about twice as far off as predicting no change. Against internal photoemission, the conduction edges of insulators other than silica lay 0.5 eV too low on silicon, on average, and 0.5 eV too high on germanium. Barriers for holes were 0.7 eV too high on average, and Al₂O₃'s and HfO₂'s on silicon 0.9 to 2.3 eV too high. Nine of the alloy channels weren't compared, SiGe among them. The channel's gap, which the barrier for electrons subtracts, is unchecked, as are the density, the permittivity and the bonds.", "properties": {}}, "caveats": ["The potential feels no long-range field, and it sets where the ions near the interface end up, and so the interface's dipole. Melting eight pairs again in r²SCAN moved their mean barriers by up to 0.7 eV, and the standard errors leave that out.", "A stack has a gap if r²SCAN gives it over 0.3 eV at its one k-point. The others are averaged in, and the mean is unsound if they are the majority.", "By our own rule, a cell is partly crystallised if its cations' strongest Bragg peak is over half a perfect crystal's. Glassy ones have 0.15 to 0.4 of it, and some lie between.", "The hybrid's gaps of these glasses can miss those of real films by about 2 eV either way. Silica's is 9.9 eV against a measured 8.9 (Afanas'ev and Stesmans, 2000)."], "against_photoemission": "This very pair wasn't compared. In the check's TiO₂ on Si, the barrier for holes is 1.13 eV above one group's measured value. In the check's Y₂O₃ on Si, the insulator's conduction edge over the channel's valence edge is 0.13 eV below the median of 2 series of measurements (whose values span 0.4 eV), and the barrier for holes is 0.14 eV below the median of 2 series of measurements (whose values span 0.8 eV). This design may miss by another amount.", "this_stack": {"electron_barrier_ev": 0.769, "hole_barrier_ev": 3.335, "r2scan_gap_at_one_k_point_ev": 0.774}, "mean_of_all_stacks": {"electron_barrier_ev": 0.731, "hole_barrier_ev": 3.373, "percent_with_a_gap": 100.0}, "partly_crystallised": false, "strongest_bragg_peak_of_the_cations": 0.312, "mean_atom_of_the_channel_faces": {"bonds_to_insulator_anions": 2.0, "bonds_to_insulator_cations": 0.0, "bonds_along_the_face": 0.0, "share_with_under_four_bonds": 0.0}, "largest_force_left_ev_angstrom": 0.088, "quench_ps": 13.8, "structure_from_learned_potential": {"lattice_angstrom": [[10.88, 0.0, 0.0], [0.0, 10.88, 0.0], [0.0, 0.0, 30.173]], "sites_fractional": [["Si", 0.9914, 0.9858, 0.455], ["Si", 0.2689, 0.2703, 0.4502], ["Si", 0.9894, 0.4731, 0.4551], ["Si", 0.2757, 0.7647, 0.4463], ["Si", 0.4832, 0.9732, 0.4493], ["Si", 0.7781, 0.2642, 0.45], ["Si", 0.4853, 0.4699, 0.4604], ["Si", 0.7749, 0.7847, 0.4512], ["Si", 0.1293, 0.3784, 0.4056], ["Si", 0.3769, 0.1239, 0.4073], ["Si", 0.1265, 0.8753, 0.4069], ["Si", 0.3899, 0.6195, 0.4078], ["Si", 0.627, 0.3728, 0.4101], ["Si", 0.8855, 0.1234, 0.4062], ["Si", 0.631, 0.8776, 0.4039], ["Si", 0.882, 0.6275, 0.4119], ["Si", 0.0047, 0.2518, 0.3607], ["Si", 0.2492, 0.0022, 0.3614], ["Si", 0.0007, 0.7489, 0.3623], ["Si", 0.255, 0.5042, 0.3615], ["Si", 0.5023, 0.2506, 0.3623], ["Si", 0.754, 0.0051, 0.3604], ["Si", 0.505, 0.7486, 0.3607], ["Si", 0.7506, 0.5039, 0.3644], ["Si", 0.125, 0.125, 0.3155], ["Si", 0.375, 0.375, 0.3155], ["Si", 0.125, 0.625, 0.3155], ["Si", 0.375, 0.875, 0.3155], ["Si", 0.625, 0.125, 0.3155], ["Si", 0.875, 0.375, 0.3155], ["Si", 0.625, 0.625, 0.3155], ["Si", 0.875, 0.875, 0.3155], ["Si", 0.0, 0.0, 0.2704], ["Si", 0.25, 0.25, 0.2704], ["Si", 0.0, 0.5, 0.2704], ["Si", 0.25, 0.75, 0.2704], ["Si", 0.5, 0.0, 0.2704], ["Si", 0.75, 0.25, 0.2704], ["Si", 0.5, 0.5, 0.2704], ["Si", 0.75, 0.75, 0.2704], ["Si", 0.125, 0.375, 0.2254], ["Si", 0.375, 0.125, 0.2254], ["Si", 0.125, 0.875, 0.2254], ["Si", 0.375, 0.625, 0.2254], ["Si", 0.625, 0.375, 0.2254], ["Si", 0.875, 0.125, 0.2254], ["Si", 0.625, 0.875, 0.2254], ["Si", 0.875, 0.625, 0.2254], ["Si", 0.0, 0.25, 0.1803], ["Si", 0.25, 0.0, 0.1803], ["Si", 0.0, 0.75, 0.1803], ["Si", 0.25, 0.5, 0.1803], ["Si", 0.5, 0.25, 0.1803], ["Si", 0.75, 0.0, 0.1803], ["Si", 0.5, 0.75, 0.1803], ["Si", 0.75, 0.5, 0.1803], ["Si", 0.125, 0.125, 0.1352], ["Si", 0.375, 0.375, 0.1352], ["Si", 0.125, 0.625, 0.1352], ["Si", 0.375, 0.875, 0.1352], ["Si", 0.625, 0.125, 0.1352], ["Si", 0.875, 0.375, 0.1352], ["Si", 0.625, 0.625, 0.1352], ["Si", 0.875, 0.875, 0.1352], ["Si", 0.0021, 0.9948, 0.0907], ["Si", 0.2455, 0.2552, 0.0894], ["Si", 0.0008, 0.4972, 0.0882], ["Si", 0.2507, 0.7476, 0.0874], ["Si", 0.5008, 0.9984, 0.0899], ["Si", 0.7521, 0.2466, 0.0891], ["Si", 0.4999, 0.4999, 0.0896], ["Si", 0.7507, 0.7475, 0.0913], ["Si", 0.1152, 0.3695, 0.0392], ["Si", 0.3751, 0.1275, 0.0473], ["Si", 0.1194, 0.8698, 0.0423], ["Si", 0.3772, 0.6212, 0.0413], ["Si", 0.6249, 0.3717, 0.0449], ["Si", 0.8764, 0.1151, 0.0455], ["Si", 0.6264, 0.87, 0.0462], ["Si", 0.8668, 0.617, 0.0451], ["Si", 0.006, 0.2132, 0.9945], ["Si", 0.2283, 0.0256, 0.0045], ["Si", 0.9647, 0.7612, 0.9999], ["Si", 0.2699, 0.4726, 0.9973], ["Si", 0.4845, 0.265, 0.0003], ["Si", 0.7667, 0.975, 1.0], ["Si", 0.5299, 0.7279, 0.9987], ["Si", 0.7276, 0.5066, 0.9966], ["O", 0.9743, 0.7402, 0.859], ["O", 0.8773, 0.3741, 0.4587], ["O", 0.0194, 0.0813, 0.8563], ["O", 0.1682, 0.1402, 0.7408], ["Y", 0.8098, 0.6638, 0.6089], ["Ti", 0.2933, 0.7603, 0.7067], ["O", 0.922, 0.7568, 0.7621], ["O", 0.8949, 0.3243, 0.5501], ["Y", 0.8207, 0.3648, 0.6685], ["O", 0.9197, 0.0286, 0.7581], ["O", 0.206, 0.2199, 0.4952], ["Y", 0.6133, 0.8805, 0.6534], ["O", 0.805, 0.4988, 0.8336], ["Y", 0.0778, 0.6844, 0.7978], ["O", 0.7086, 0.7614, 0.4982], ["O", 0.3296, 0.409, 0.7693], ["Y", 0.3122, 0.6623, 0.5501], ["Ti", 0.558, 0.4444, 0.5728], ["Ti", 0.0319, 0.4105, 0.5601], ["Y", 0.6041, 0.8917, 0.9027], ["O", 0.0451, 0.4868, 0.5055], ["O", 0.6298, 0.6186, 0.9865], ["O", 0.8181, 0.2295, 0.8565], ["O", 0.6771, 0.1145, 0.7849], ["O", 0.8416, 0.2042, 0.6233], ["O", 0.2245, 0.5996, 0.6663], ["O", 0.6819, 0.8195, 0.5854], ["O", 0.0175, 0.5142, 0.8894], ["Y", 0.1452, 0.6498, 0.9092], ["Ti", 0.1478, 0.1247, 0.5412], ["O", 0.3771, 0.8704, 0.4619], ["O", 0.448, 0.5726, 0.5996], ["O", 0.5901, 0.6248, 0.7951], ["O", 0.8666, 0.8689, 0.9848], ["O", 0.0492, 0.0369, 0.5014], ["O", 0.3727, 0.3712, 0.4649], ["O", 0.5289, 0.0255, 0.602], ["Ti", 0.2731, 0.4547, 0.8266], ["O", 0.5893, 0.3568, 0.772], ["O", 0.0776, 0.0421, 0.5973], ["O", 0.5751, 0.8934, 0.8211], ["O", 0.8176, 0.2321, 0.7219], ["O", 0.8318, 0.9253, 0.6506], ["O", 0.5036, 0.7969, 0.9534], ["Ti", 0.7855, 0.8661, 0.5422], ["O", 0.9197, 0.2352, 0.9523], ["Y", 0.8426, 0.6095, 0.9019], ["Ti", 0.9099, 0.0488, 0.6212], ["Ti", 0.6514, 0.1872, 0.7274], ["O", 0.3889, 0.0871, 0.7987], ["O", 0.285, 0.1096, 0.8857], ["O", 0.2441, 0.5095, 0.9463], ["O", 0.8756, 0.893, 0.4695], ["O", 0.5208, 0.4985, 0.5129], ["Y", 0.2567, 0.9219, 0.6192], ["O", 0.766, 0.4543, 0.9479], ["O", 0.7127, 0.7428, 0.8768], ["O", 0.482, 0.5437, 0.7097], ["Y", 0.9628, 0.8728, 0.7059], ["Y", 0.3411, 0.044, 0.7271], ["O", 0.3654, 0.3549, 0.9858], ["O", 0.6249, 0.2726, 0.576], ["O", 0.8431, 0.9482, 0.8403], ["O", 0.2243, 0.6542, 0.7486], ["Ti", 0.6294, 0.6419, 0.716], ["O", 0.9062, 0.7768, 0.5599], ["O", 0.2978, 0.0568, 0.5564], ["Ti", 0.0974, 0.6339, 0.6262], ["Y", 0.1854, 0.1336, 0.8179], ["Ti", 0.2862, 0.9537, 0.9064], ["Y", 0.3443, 0.2962, 0.9091], ["O", 0.2984, 0.366, 0.6763], ["O", 0.7371, 0.2042, 0.4968], ["O", 0.9718, 0.5121, 0.6056], ["O", 0.3675, 0.8481, 0.7524], ["O", 0.5849, 0.0947, 0.8758], ["O", 0.0945, 0.4794, 0.7934], ["O", 0.1732, 0.8676, 0.6906], ["Y", 0.4184, 0.7549, 0.813], ["O", 0.6486, 0.797, 0.7339], ["O", 0.5347, 0.0144, 0.4982], ["O", 0.3954, 0.8377, 0.5651], ["O", 0.9911, 0.6868, 0.9545], ["O", 0.4585, 0.2129, 0.7203], ["O", 0.532, 0.2406, 0.9497], ["Ti", 0.4641, 0.3828, 0.7313], ["O", 0.2065, 0.506, 0.5876], ["O", 0.1696, 0.7505, 0.5931], ["O", 0.9927, 0.2277, 0.7921], ["O", 0.1898, 0.3215, 0.8533], ["Ti", 0.6865, 0.4896, 0.7912], ["O", 0.4207, 0.3497, 0.6012], ["Y", 0.7319, 0.2161, 0.9232], ["O", 0.7124, 0.0265, 0.953], ["Ti", 0.986, 0.1667, 0.7334], ["O", 0.138, 0.8723, 0.9063], ["O", 0.6153, 0.0636, 0.6899], ["O", 0.6715, 0.6782, 0.6607], ["Ti", 0.7709, 0.2102, 0.5569], ["O", 0.75, 0.5269, 0.7358], ["O", 0.6973, 0.4953, 0.5959], ["Ti", 0.3321, 0.4761, 0.6279], ["Y", 0.1706, 0.4634, 0.7246], ["O", 0.2263, 0.6929, 0.4889], ["O", 0.4046, 0.8272, 0.6644], ["O", 0.0272, 0.3345, 0.6936], ["Ti", 0.0237, 0.9054, 0.8592], ["O", 0.3948, 0.8618, 0.8759], ["O", 0.3152, 0.9714, 0.9651], ["O", 0.1284, 0.1251, 0.9829], ["O", 0.9743, 0.7024, 0.6579], ["Ti", 0.4542, 0.9839, 0.5512], ["Y", 0.1508, 0.2124, 0.6506], ["Ti", 0.8731, 0.1056, 0.8203], ["O", 0.8188, 0.0384, 0.5634], ["Ti", 0.5468, 0.0603, 0.8197], ["O", 0.4051, 0.4191, 0.8598], ["Y", 0.9781, 0.374, 0.8437], ["Y", 0.499, 0.1969, 0.6407], ["O", 0.2587, 0.6255, 0.8423], ["Y", 0.7537, 0.7918, 0.8045], ["O", 0.6258, 0.3219, 0.682], ["O", 0.313, 0.0958, 0.655], ["O", 0.0048, 0.0809, 0.6767], ["O", 0.1232, 0.2703, 0.5782], ["O", 0.1324, 0.8944, 0.8154]]}, "structure_after_r2scan": {"lattice_angstrom": [[10.88, 0.0, 0.0], [0.0, 10.88, 0.0], [0.0, 0.0, 30.173]], "sites_fractional": [["Si", 0.9874, 0.9857, 0.4534], ["Si", 0.2701, 0.2716, 0.4488], ["Si", 0.9884, 0.4729, 0.4531], ["Si", 0.2746, 0.768, 0.4459], ["Si", 0.4833, 0.9741, 0.448], ["Si", 0.7772, 0.2662, 0.448], ["Si", 0.4834, 0.4711, 0.46], ["Si", 0.7728, 0.7837, 0.4497], ["Si", 0.1292, 0.3781, 0.4048], ["Si", 0.3781, 0.1252, 0.4067], ["Si", 0.1255, 0.8766, 0.4066], ["Si", 0.3886, 0.6212, 0.4083], ["Si", 0.6254, 0.3753, 0.4097], ["Si", 0.8841, 0.1243, 0.4054], ["Si", 0.6299, 0.8772, 0.4031], ["Si", 0.8822, 0.6282, 0.4113], ["Si", 0.0044, 0.2515, 0.36], ["Si", 0.2495, 0.0028, 0.3611], ["Si", 0.001, 0.7497, 0.3617], ["Si", 0.2556, 0.5046, 0.3612], ["Si", 0.5025, 0.2517, 0.3616], ["Si", 0.7537, 0.0048, 0.3598], ["Si", 0.504, 0.7478, 0.3603], ["Si", 0.7511, 0.5044, 0.3638], ["Si", 0.125, 0.125, 0.3155], ["Si", 0.375, 0.375, 0.3155], ["Si", 0.125, 0.625, 0.3155], ["Si", 0.375, 0.875, 0.3155], ["Si", 0.625, 0.125, 0.3155], ["Si", 0.875, 0.375, 0.3155], ["Si", 0.625, 0.625, 0.3155], ["Si", 0.875, 0.875, 0.3155], ["Si", 0.0, 0.0, 0.2704], ["Si", 0.25, 0.25, 0.2704], ["Si", 0.0, 0.5, 0.2704], ["Si", 0.25, 0.75, 0.2704], ["Si", 0.5, 0.0, 0.2704], ["Si", 0.75, 0.25, 0.2704], ["Si", 0.5, 0.5, 0.2704], ["Si", 0.75, 0.75, 0.2704], ["Si", 0.125, 0.375, 0.2254], ["Si", 0.375, 0.125, 0.2254], ["Si", 0.125, 0.875, 0.2254], ["Si", 0.375, 0.625, 0.2254], ["Si", 0.625, 0.375, 0.2254], ["Si", 0.875, 0.125, 0.2254], ["Si", 0.625, 0.875, 0.2254], ["Si", 0.875, 0.625, 0.2254], ["Si", 0.0, 0.25, 0.1803], ["Si", 0.25, 0.0, 0.1803], ["Si", 0.0, 0.75, 0.1803], ["Si", 0.25, 0.5, 0.1803], ["Si", 0.5, 0.25, 0.1803], ["Si", 0.75, 0.0, 0.1803], ["Si", 0.5, 0.75, 0.1803], ["Si", 0.75, 0.5, 0.1803], ["Si", 0.125, 0.125, 0.1352], ["Si", 0.375, 0.375, 0.1352], ["Si", 0.125, 0.625, 0.1352], ["Si", 0.375, 0.875, 0.1352], ["Si", 0.625, 0.125, 0.1352], ["Si", 0.875, 0.375, 0.1352], ["Si", 0.625, 0.625, 0.1352], ["Si", 0.875, 0.875, 0.1352], ["Si", 0.9993, 0.9967, 0.0908], ["Si", 0.2444, 0.2566, 0.0894], ["Si", 0.9984, 0.4996, 0.0885], ["Si", 0.2494, 0.7494, 0.0874], ["Si", 0.4987, 0.0005, 0.0901], ["Si", 0.7498, 0.249, 0.0894], ["Si", 0.497, 0.5025, 0.0893], ["Si", 0.7486, 0.7495, 0.091], ["Si", 0.1123, 0.3723, 0.0399], ["Si", 0.3728, 0.1287, 0.0467], ["Si", 0.1162, 0.8708, 0.0425], ["Si", 0.3753, 0.6257, 0.0403], ["Si", 0.6218, 0.3735, 0.0448], ["Si", 0.8725, 0.1179, 0.046], ["Si", 0.6236, 0.874, 0.0462], ["Si", 0.8645, 0.6182, 0.0448], ["Si", 0.0027, 0.2169, 0.9962], ["Si", 0.2227, 0.0281, 0.0052], ["Si", 0.9597, 0.7653, 0.0002], ["Si", 0.2636, 0.4773, 0.9979], ["Si", 0.4789, 0.2693, 0.0003], ["Si", 0.7629, 0.9797, 0.0003], ["Si", 0.5295, 0.7331, 0.9984], ["Si", 0.7229, 0.5098, 0.9969], ["O", 0.967, 0.7449, 0.8577], ["O", 0.8772, 0.3739, 0.4592], ["O", 0.0196, 0.0867, 0.8531], ["O", 0.161, 0.1525, 0.7393], ["Y", 0.81, 0.6692, 0.6085], ["Ti", 0.2875, 0.7668, 0.7054], ["O", 0.9108, 0.7687, 0.7605], ["O", 0.8862, 0.3317, 0.5494], ["Y", 0.8152, 0.3643, 0.6591], ["O", 0.9121, 0.0382, 0.7559], ["O", 0.2048, 0.2181, 0.4933], ["Y", 0.6078, 0.8835, 0.6506], ["O", 0.7851, 0.5047, 0.8365], ["Y", 0.0651, 0.6883, 0.7954], ["O", 0.7065, 0.7596, 0.497], ["O", 0.3185, 0.411, 0.7679], ["Y", 0.3147, 0.6595, 0.5476], ["Ti", 0.5581, 0.447, 0.5732], ["Ti", 0.027, 0.412, 0.5576], ["Y", 0.598, 0.9042, 0.9026], ["O", 0.0456, 0.4878, 0.5037], ["O", 0.6303, 0.6251, 0.9852], ["O", 0.8158, 0.2332, 0.857], ["O", 0.6641, 0.1243, 0.7814], ["O", 0.8412, 0.2014, 0.6199], ["O", 0.2243, 0.6019, 0.6641], ["O", 0.6801, 0.8197, 0.5837], ["O", 0.0059, 0.5231, 0.8878], ["Y", 0.1363, 0.6548, 0.9083], ["Ti", 0.1445, 0.125, 0.5384], ["O", 0.3755, 0.8744, 0.4624], ["O", 0.4504, 0.575, 0.5994], ["O", 0.5662, 0.6359, 0.8011], ["O", 0.8619, 0.8729, 0.9851], ["O", 0.0426, 0.0374, 0.5005], ["O", 0.3704, 0.3731, 0.4662], ["O", 0.5208, 0.0256, 0.5998], ["Ti", 0.2667, 0.4628, 0.8251], ["O", 0.5745, 0.3688, 0.7722], ["O", 0.0765, 0.0423, 0.5966], ["O", 0.5668, 0.9046, 0.8209], ["O", 0.8135, 0.2419, 0.7175], ["O", 0.8323, 0.9227, 0.6483], ["O", 0.5039, 0.8037, 0.9531], ["Ti", 0.783, 0.8655, 0.5398], ["O", 0.9164, 0.2406, 0.9537], ["Y", 0.8313, 0.6183, 0.903], ["Ti", 0.9092, 0.0456, 0.618], ["Ti", 0.6491, 0.1911, 0.7234], ["O", 0.378, 0.0929, 0.798], ["O", 0.2758, 0.1246, 0.8857], ["O", 0.2347, 0.5107, 0.9459], ["O", 0.8719, 0.893, 0.4685], ["O", 0.5201, 0.5001, 0.513], ["Y", 0.2571, 0.9228, 0.617], ["O", 0.7586, 0.4561, 0.9477], ["O", 0.7092, 0.7571, 0.8765], ["O", 0.4748, 0.5464, 0.7087], ["Y", 0.9619, 0.8786, 0.7041], ["Y", 0.3291, 0.0503, 0.7261], ["O", 0.3592, 0.3596, 0.9865], ["O", 0.6245, 0.2731, 0.5753], ["O", 0.8404, 0.9551, 0.8375], ["O", 0.2073, 0.6605, 0.7447], ["Ti", 0.619, 0.6486, 0.7149], ["O", 0.9049, 0.7789, 0.5584], ["O", 0.294, 0.0543, 0.5545], ["Ti", 0.0979, 0.6344, 0.6238], ["Y", 0.1821, 0.1527, 0.8169], ["Ti", 0.276, 0.9668, 0.906], ["Y", 0.3343, 0.3103, 0.9101], ["O", 0.2982, 0.3688, 0.6757], ["O", 0.7345, 0.2055, 0.4949], ["O", 0.9698, 0.5162, 0.6031], ["O", 0.3564, 0.8544, 0.7513], ["O", 0.5793, 0.1057, 0.8739], ["O", 0.0798, 0.4859, 0.7901], ["O", 0.1718, 0.8781, 0.6884], ["Y", 0.4051, 0.7699, 0.8142], ["O", 0.6275, 0.8019, 0.7344], ["O", 0.5362, 0.0157, 0.497], ["O", 0.3955, 0.8352, 0.5638], ["O", 0.9853, 0.6936, 0.9538], ["O", 0.4574, 0.2123, 0.719], ["O", 0.5249, 0.248, 0.9491], ["Ti", 0.4547, 0.3848, 0.7295], ["O", 0.2081, 0.505, 0.5867], ["O", 0.171, 0.7504, 0.5912], ["O", 0.9838, 0.238, 0.79], ["O", 0.1788, 0.3361, 0.8525], ["Ti", 0.6626, 0.5025, 0.7952], ["O", 0.4222, 0.354, 0.6002], ["Y", 0.7293, 0.2276, 0.9248], ["O", 0.7088, 0.0344, 0.9533], ["Ti", 0.9768, 0.1745, 0.7309], ["O", 0.1302, 0.8806, 0.9039], ["O", 0.6194, 0.0689, 0.6848], ["O", 0.675, 0.6859, 0.6612], ["Ti", 0.7677, 0.2098, 0.5543], ["O", 0.7358, 0.5496, 0.7432], ["O", 0.6984, 0.4936, 0.5994], ["Ti", 0.3324, 0.4809, 0.6278], ["Y", 0.1612, 0.4667, 0.7224], ["O", 0.2238, 0.6986, 0.4889], ["O", 0.4015, 0.8289, 0.6628], ["O", 0.0222, 0.3417, 0.6879], ["Ti", 0.0187, 0.9084, 0.8561], ["O", 0.3863, 0.875, 0.8766], ["O", 0.3061, 0.9737, 0.9644], ["O", 0.1237, 0.1276, 0.9834], ["O", 0.9769, 0.7038, 0.6567], ["Ti", 0.4501, 0.9821, 0.5483], ["Y", 0.1445, 0.2141, 0.6478], ["Ti", 0.8742, 0.1136, 0.8198], ["O", 0.8162, 0.0377, 0.5615], ["Ti", 0.5389, 0.0709, 0.8184], ["O", 0.397, 0.4264, 0.8585], ["Y", 0.9635, 0.3876, 0.8408], ["Y", 0.4938, 0.1974, 0.6387], ["O", 0.2473, 0.6322, 0.8403], ["Y", 0.7422, 0.8, 0.8037], ["O", 0.6197, 0.3273, 0.6801], ["O", 0.3088, 0.0995, 0.6535], ["O", 0.9997, 0.0847, 0.6752], ["O", 0.1162, 0.2707, 0.5751], ["O", 0.126, 0.8924, 0.8125]]}, "definitions": "The barrier for holes is the channel's valence edge less the insulator's, and that for electrons is the insulator's conduction edge less the channel's. By our own rule, the glass's valence edge passes over one filled level for every 20 anions, which in oxides usually puts it 0.2 to 0.7 eV under the highest, and with nitrogen can put it further. Its conduction edge passes over up to as many empty levels that are spread over fewer than ten atoms.", "run_times": ["r²SCAN and HSE06 on the channel's crystal in our DFT code (8 atoms): 26 s on 16 vCPUs (Intel Xeon).", "melt, quench and vibrations of the glass with PET-MAD, 6 runs (99 atoms): 2,020 to 2,360 s each on 4 vCPUs (AMD EPYC).", "r²SCAN relaxation of the glass in our DFT code, 6 runs (99 atoms): 101 to 805 s each on 16 vCPUs (AMD EPYC, Intel Xeon).", "levels of the glass in our DFT code, once with HSE06 and twice with dielectric-dependent PBE0, 6 runs (99 atoms): 215 to 1,195 s each on 16 vCPUs (AMD EPYC, Intel Xeon).", "melt and quench of the insulator on the channel with PET-MAD, 10 runs (214 atoms): 1,303 to 2,255 s each on 16 vCPUs (AMD EPYC).", "r²SCAN relaxation of the stack in our DFT code, 10 runs (214 atoms): 120 to 254 s each on 16 vCPUs (AMD EPYC, Intel Xeon)."]}